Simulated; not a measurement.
{"formula": "Ga2I3", "space_group": "P2_1/c", "property": "dielectric response", "method": {"name": "r²SCAN perturbation theory for the field, and r²SCAN+rVV10 finite displacements for the vibrations, at 0 K", "program": "dft", "known_error": "In our tests against measurements, in r²SCAN, electronic permittivities of main-group and closed-shell compounds were typically 4% too high (65 crystals), and static ones from 20 to 40 were 16% off (20, mostly measured at room temperature)."}, "notes": ["The indices and the reflectance, at normal incidence, hold well below the gap and above the vibrations, and the polarisability is by Clausius and Mossotti's relation. A single permittivity is a mean over directions, and the single index and the reflectance follow from the mean electronic permittivity. The principal indices are listed lowest first, and the birefringence is their spread.", "Tensors have x along a and y in the plane of a and b, and a Born tensor is that of the atom at its site's listed position, with a row for each direction of the field. An element's sites are numbered in the structure's order.", "The listed frequencies are harmonic, at Γ and transverse, with each degenerate set given once. Stability away from Γ wasn't calculated.", "The values leave out spin–orbit coupling.", "The remaining notes are on the crystal's structure and ground state.", "The gap of a halide in r²SCAN+rVV10 is typically 25 to 35% too narrow, by our tests."], "caution": "Some of these results are doubtful; see the notes after them.", "values": {"static_permittivity": 22.7, "electronic_permittivity": 5.47, "ionic_permittivity": 17.3, "refractive_index": 2.34, "principal_refractive_indices": [2.294, 2.349, 2.37], "birefringence": 0.076, "reflectance_below_the_gap": 0.161, "electronic_polarisability_Å3_per_formula_unit": 26.2, "static_permittivity_tensor": [[18.2, 0, -2.8], [0, 31.5, 0], [-2.8, 0, 18.6]], "electronic_permittivity_tensor": [[5.61, 0, -0.04], [0, 5.52, 0], [-0.04, 0, 5.27]], "born_charges_e": [{"site": "Ga1", "mean": 2.02, "tensor": [[2.36, -0.39, -0.07], [-0.43, 1.77, -0.34], [-0.09, 0.07, 1.94]]}, {"site": "Ga2", "mean": 2.2, "tensor": [[2.39, -0.13, -0.19], [-0.21, 2.27, 0.27], [-0.09, -0.12, 1.93]]}, {"site": "I1", "mean": -1.42, "tensor": [[-1.55, -0.05, 0.37], [0.28, -1.81, -0.29], [0.41, -0.53, -0.88]]}, {"site": "I2", "mean": -1.41, "tensor": [[-1.72, 0.04, 0.12], [-0.13, -0.99, 0.05], [-0.15, -0.26, -1.52]]}, {"site": "I3", "mean": -1.39, "tensor": [[-1.48, 0.38, -0.24], [0.52, -1.23, -0.46], [-0.07, -0.65, -1.46]]}], "infrared_active_frequencies_cm-1": [19, 31, 33, 34, 35, 37, 37, 41, 45, 48, 50, 51, 56, 61, 62, 67, 71, 75, 77, 83, 84, 149, 151, 197, 202, 206, 207], "permittivity_that_each_adds": [4.0, 2.57, 0.79, 0.58, 0.93, 1.93, 0.86, 0.02, 0.93, 0.02, 0.86, 1.1, 0.04, 0.02, 0.68, 0.46, 0.0, 0.03, 0.14, 0.28, 0.39, 0.11, 0.11, 0.22, 0.01, 0.11, 0.08], "other_optical_frequencies_cm-1": [21, 31, 35, 38, 43, 43, 44, 50, 50, 52, 55, 59, 59, 63, 64, 70, 70, 74, 77, 78, 84, 91, 122, 123, 186, 189, 193, 201, 291, 291], "highest_polar_longitudinal_frequency_cm-1": 214}, "structure": {"cell": {"a": 7.605, "b": 8.495, "c": 13.577, "beta": 123.12}, "sites": [["Ga", "4e", 0.1254, 0.0987, 0.0593], ["Ga", "4e", 0.2511, 0.6277, 0.2939], ["I", "4e", 0.0604, 0.6629, 0.9146], ["I", "4e", 0.3134, 0.2026, 0.9575], ["I", "4e", 0.4145, 0.5132, 0.7639]], "relaxed_in": "r²SCAN+rVV10", "starting_structure": "a measured one from the Crystallography Open Database"}, "ground_state": {"method": "r²SCAN+rVV10", "program": "dft", "energy_above_hull_meV_per_atom": 9, "magnetic_order": "none"}, "notes_on_the_results": {"notes": ["Of the 17.3 that the ions add to the mean permittivity, 4.00 comes from the vibration at 19 cm⁻¹ (kinetic energy 56% I and 44% Ga), 2.57 from that at 31 cm⁻¹ (63% Ga and 37% I) and 1.93 from that at 37 cm⁻¹ (77% I and 23% Ga). The polar vibrations' mean frequency, weighted by what each adds and taken over inverse squares, is 30 cm⁻¹.", "The lowest optical vibration's kinetic energy is 56% I and 44% Ga, and the highest one's 96% Ga.", "The lowest frequency is too near zero to tell whether the crystal would distort, since for such a vibration a real one under 20 cm⁻¹ can't be told from an imaginary one.", "The structure's symmetry forbids piezoelectricity."]}, "run_times": {"this_property": ["r²SCAN+rVV10 finite-difference Γ-point phonons with their ground state (20 atoms, 24 k-points): 5.9 min on 16 vCPUs (Intel Xeon).", "r²SCAN DFPT permittivity and Born charges with their ground state (20 atoms, 24 k-points, further k-points of its own for the field's response): 66 s on 16 vCPUs (Intel Xeon).", "Together these used 1.9 vCPU-hours."]}}